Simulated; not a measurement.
{"formula": "Ba3La3MgSe8", "space_group": "R-3m", "property": "Bader charges", "method": {"name": "r²SCAN+rVV10, with Bader's analysis of the density", "program": "our DFT code", "known_error": "In our tests on over 100 crystals, our DFT code's and VASP's mean charges of an element differed by 0.01 e in the median, and by about 0.3 e at most, in perchlorates, where our DFT code's match a calculation with all the electrons."}, "notes": ["A Bader charge is not an oxidation state: in a salt it's usually smaller, and in an alloy it also counts how the atoms share the space.", "Our own script averages the atoms' charges, and gives any maximum of the density on a bond between two like atoms of a non-metal or metalloid to those atoms.", "Electrons between the atoms, as in an electride, count as an atom's unless the density has a maximum there."], "structure": {"cell": {"a": 8.681, "c": 22.476}, "sites": [["Ba", "9d", 0.5, 0, 0.5], ["La", "9e", 0.5, 0, 0], ["Mg", "3a", 0, 0, 0], ["Se", "6c", 0, 0, 0.257], ["Se", "18h", 0.1589, 0.8411, 0.0709]], "relaxed_in": "r²SCAN+rVV10", "starting_structure": "a calculated one from the Alexandria database"}, "values": {"mean_charges_e": {"Ba": 1.39, "La": 1.8, "Mg": 1.69, "Se": -1.41}, "mean_basin_volumes_Å3": {"Ba": 28.4, "La": 22.8, "Mg": 6.8, "Se": 40.2}}, "ground_state": {"method": "r²SCAN+rVV10", "program": "our DFT code", "energy_above_hull_meV_per_atom": 91, "magnetic_order": "none"}, "notes_on_the_results": {"notes": ["The remaining notes are on the crystal's structure and ground state.", "The ground state's Fermi level lies about 0.5 eV above a gap of about 1.7 eV, with 1 electron between them for every 15 atoms."]}, "run_times": {"this_property": ["Our DFT code, r²SCAN+rVV10 single point with Bader charges (15 atoms, 6×6×6 k-mesh): 24 s on 16 vCPUs (Intel Xeon)."]}}